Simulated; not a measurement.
{"material": "Au₂Pb on ZnO(000-1)", "family": "contacts to zinc oxide and gallium oxide", "design": {"semiconductor": "ZnO", "face": "(000-1)", "contact": "Au2Pb"}, "name": "Au₂Pb on ZnO(000-1)", "semiconductor": "ZnO", "semiconductor_face": "(000-1)", "contact": "Au2Pb", "contact_structure": "relaxed from COD 1510457", "contact_space_group": "Fd-3m", "spin": "none, so any magnetic order is left out", "terminating_element": null, "segregated_element": null, "method": "Periodic cells of alternating semiconductor and contact, each with two interfaces and its own orientation of the contact, which takes the strain. The learned potential PET-MAD chose each cell's endings and arrangement. Our DFT code then relaxed all but the semiconductor's middle in r²SCAN (PAW, 480 eV). A barrier joins r²SCAN's Fermi level to the bulk's HSE06 band edges through the electrostatic potential in that middle, with spin–orbit coupling in the valence edge. It is the named face's, and the interface energy is the mean of that face's and the opposite one's. The interface energy is against the bulk semiconductor and the strained contact, whose strain energy is the learned potential's, at the chemical potentials given, which are in the middle of any range that is left free, and against the pure element for any added atoms. That with no reservoir has each cell at the potentials that favour it least, of those that the two crystals allow. A relaxation has settled once its forces are under 0.12 eV/Å and the next step promises under 0.03 eV, or once they are under 0.35 eV/Å and two steps have gained under 0.03 eV.", "check_against_measurements": {"summary": "This method failed its comparison with measurements on such contacts. Against published electron barriers of 28 contacts on ZnO and β-Ga₂O₃, it was 0.57 eV off (root mean square), and 0.28 eV too low on average. The difference between two contacts was 0.75 eV off, which is worse than the 0.25 eV of predicting none, as it makes barriers vary with the metal far more than measured ones do. Compounds and interface energies are unchecked. That comparison came before the search was made to favour stoichiometric faces, and a rerun of most of its cases was still worse than predicting none. The calculated gaps of ZnO and β-Ga₂O₃ are only 2.50 and 4.19 eV, against a measured 3.35 (as quoted in Allen's thesis, University of Canterbury, 2008) and 4.88 (as quoted by Mock et al., Physical Review B 96, 245205, 2017), so hole barriers are probably too low. So these values are this method's, and aren't known to be a real contact's.", "properties": {}}, "notes": ["with one cell, the barrier is that of the arrangement found, and another search could give a different one", "on this polar face the barrier is rough, as the potential's slope in the semiconductor's middle is followed in a straight line to the face", "every interface is clean and at 0 K; the search lets the outer 3 to 4 Å of each crystal mix, which for a reactive metal can take up most or all of the contact, as that may be only 11 Å thick", "the search is short and can miss the lowest arrangement, and the barriers have no image lowering or band bending", "the k-mesh is shifted to leave out the zone's centre, so states at a band's very edge aren't sampled; a negative barrier means that the Fermi level lies in the band, and its size is rough", "VASP supplied the band edges' small steps from the k-mesh to the true extrema, and the spin–orbit shift", "in choosing the cells, any more or less O than a stoichiometric face has was priced at whichever end of the semiconductor's range of chemical potentials favours it least", "the search could add or remove outer atoms, so the element that meets the contact needn't be the one that usually ends this face"], "electron_barrier_eV": 1.2, "hole_barrier_eV": 1.3, "hse06_band_gap_eV": 2.5, "interface_energy_J_per_m2": 0.8, "interface_energy_with_no_reservoir_J_per_m2": 0.85, "values_are": "means over the cells", "cells_without_a_result": 0, "barrier_standard_error_eV": 0.27, "barrier_standard_error_is": "from the 0.27 eV by which such a contact's cells usually scatter", "chemical_potentials_against_the_elements_eV": {"Zn": -1.64, "O": -1.64, "Au": -0.04, "Pb": -0.09}, "cells": [{"contact_face": "(111)", "contact_strains_percent": [-1.4, -1.4], "area_angstrom2": 27.3, "formula": "Au12O27Pb8Zn27", "electron_barrier_eV": 1.2, "hole_barrier_eV": 1.3, "interface_energy_J_per_m2": 0.8, "rough_electron_barrier_at_the_opposite_face_eV": 0.05, "k_mesh": [6, 6, 1], "largest_force_eV_per_angstrom": 0.07, "relaxation_settled": true, "thickest_mixed_layer_angstrom": 0.0, "contact_atoms": 20, "contact_atoms_over_3.6_angstrom_from_the_semiconductors": 15, "structure_from_the_learned_potential": {"lattice_angstrom": [[4.858, 2.805, 0.0], [-4.858, 2.805, 0.0], [1.059, -1.974, 40.847]], "species": ["Pb", "Au", "Pb", "Au", "Au", "Au", "Zn", "Zn", "Zn", "O", "O", "O", "Zn", "Zn", "Zn", "O", "O", "O", "Zn", "Zn", "Zn", "O", "O", "O", "Zn", "Zn", "Zn", "O", "O", "O", "Zn", "Zn", "Zn", "O", "O", "O", "Zn", "Zn", "Zn", "O", "O", "O", "Zn", "Zn", "Zn", "O", "O", "O", "Zn", "Zn", "Zn", "O", "O", "O", "Zn", "Zn", "Zn", "O", "O", "O", "Pb", "Pb", "Pb", "Au", "Pb", "Au", "Au", "Au", "Pb", "Au", "Pb", "Au", "Au", "Au"], "cartesian_positions_angstrom": [[4.83, 2.846, -16.126], [-1.579, 2.804, -15.479], [1.612, 2.835, -14.722], [-0.906, 4.289, -13.105], [-3.246, 2.704, -13.11], [-0.701, 1.461, -13.105], [4.859, 2.817, -10.886], [-1.617, 2.816, -10.85], [1.622, 2.815, -10.527], [-1.603, 0.956, -10.111], [-0.011, 3.761, -10.114], [-3.236, 3.734, -10.114], [-1.599, 0.953, -8.107], [-0.016, 3.759, -8.108], [-3.238, 3.726, -8.108], [1.621, 2.813, -7.547], [-1.617, 2.814, -7.508], [0.002, 0.008, -7.505], [-1.619, 2.808, -5.511], [0.0, 0.004, -5.509], [1.62, 2.808, -5.541], [1.62, 0.946, -4.919], [-1.625, 0.936, -4.919], [0.007, 3.74, -4.919], [1.619, 0.935, -2.929], [-1.619, 0.935, -2.929], [0.0, 3.74, -2.929], [-1.619, 2.805, -2.296], [0.0, 0.0, -2.296], [1.619, 2.805, -2.296], [-1.619, 2.805, -0.316], [0.0, 0.0, -0.316], [1.619, 2.805, -0.316], [1.619, 0.935, 0.316], [-1.619, 0.935, 0.316], [0.0, 3.74, 0.316], [1.619, 0.935, 2.296], [-1.619, 0.935, 2.296], [0.0, 3.74, 2.296], [-1.619, 2.805, 2.929], [0.0, 0.0, 2.929], [1.619, 2.805, 2.929], [-1.622, 2.797, 4.912], [-0.004, -0.008, 4.912], [1.616, 2.798, 4.912], [1.616, 0.928, 5.526], [-1.622, 0.928, 5.529], [-0.003, 3.733, 5.53], [-1.625, 0.922, 7.516], [-0.005, 3.725, 7.516], [-3.243, 3.726, 7.51], [4.852, 2.791, 8.128], [1.615, 2.793, 8.129], [-1.623, 2.791, 8.13], [-4.81, 2.812, 10.115], [-1.68, 2.82, 10.119], [1.608, 2.723, 10.117], [1.61, 0.916, 10.761], [-0.008, 3.72, 10.714], [3.23, 3.721, 10.711], [-1.591, 0.918, 12.983], [0.024, 3.736, 13.018], [-2.475, 3.623, 15.396], [1.246, 3.581, 15.841], [-0.675, 0.818, 16.576], [-0.737, 3.571, 17.907], [-3.237, 2.311, 18.362], [1.792, 2.326, 18.461], [-0.624, 0.879, 20.014], [-2.0, 3.609, 20.629], [1.024, 3.687, 21.24], [3.386, 2.3, 23.033], [0.978, 0.867, 22.882], [-1.435, 2.314, 23.135]]}, "structure_relaxed_in_r2scan": {"lattice_angstrom": [[4.858, 2.805, 0.0], [-4.858, 2.805, 0.0], [1.102, -2.015, 40.83]], "species": ["Pb", "Au", "Pb", "Au", "Au", "Au", "Zn", "Zn", "Zn", "O", "O", "O", "Zn", "Zn", "Zn", "O", "O", "O", "Zn", "Zn", "Zn", "O", "O", "O", "Zn", "Zn", "Zn", "O", "O", "O", "Zn", "Zn", "Zn", "O", "O", "O", "Zn", "Zn", "Zn", "O", "O", "O", "Zn", "Zn", "Zn", "O", "O", "O", "Zn", "Zn", "Zn", "O", "O", "O", "Zn", "Zn", "Zn", "O", "O", "O", "Pb", "Pb", "Pb", "Au", "Pb", "Au", "Au", "Au", "Pb", "Au", "Pb", "Au", "Au", "Au"], "cartesian_positions_angstrom": [[4.824, 2.846, -16.08], [-1.494, 2.772, -15.536], [1.645, 2.83, -14.64], [-0.905, 4.284, -13.106], [-3.238, 2.71, -13.151], [-0.697, 1.472, -13.099], [4.85, 2.817, -10.905], [-1.626, 2.813, -10.894], [1.617, 2.811, -10.544], [-1.61, 0.955, -10.111], [-0.018, 3.76, -10.121], [-3.247, 3.726, -10.12], [-1.6, 0.954, -8.129], [-0.022, 3.76, -8.134], [-3.241, 3.722, -8.134], [1.617, 2.811, -7.544], [-1.621, 2.814, -7.496], [-0.002, 0.006, -7.495], [-1.62, 2.809, -5.517], [-0.0, 0.004, -5.516], [1.618, 2.808, -5.552], [1.619, 0.944, -4.91], [-1.625, 0.936, -4.91], [0.004, 3.74, -4.91], [1.619, 0.935, -2.929], [-1.619, 0.935, -2.929], [0.0, 3.74, -2.929], [-1.619, 2.805, -2.296], [0.0, 0.0, -2.296], [1.619, 2.805, -2.296], [-1.619, 2.805, -0.316], [0.0, 0.0, -0.316], [1.619, 2.805, -0.316], [1.619, 0.935, 0.316], [-1.619, 0.935, 0.316], [0.0, 3.74, 0.316], [1.619, 0.935, 2.296], [-1.619, 0.935, 2.296], [0.0, 3.74, 2.296], [-1.619, 2.805, 2.929], [0.0, 0.0, 2.929], [1.619, 2.805, 2.929], [-1.62, 2.797, 4.914], [-0.002, -0.007, 4.914], [1.619, 2.798, 4.914], [1.618, 0.928, 5.526], [-1.62, 0.928, 5.528], [-0.001, 3.732, 5.525], [-1.621, 0.923, 7.515], [-0.0, 3.725, 7.511], [-3.239, 3.728, 7.511], [4.856, 2.789, 8.119], [1.619, 2.794, 8.124], [-1.618, 2.792, 8.124], [-4.801, 2.807, 10.102], [-1.666, 2.826, 10.11], [1.615, 2.728, 10.11], [1.618, 0.917, 10.741], [0.003, 3.722, 10.72], [3.244, 3.723, 10.698], [-1.571, 0.922, 12.964], [0.03, 3.733, 13.033], [-2.454, 3.623, 15.394], [1.266, 3.583, 15.899], [-0.644, 0.805, 16.567], [-0.773, 3.551, 17.883], [-3.29, 2.336, 18.401], [1.786, 2.348, 18.535], [-0.662, 0.88, 19.998], [-1.986, 3.574, 20.648], [1.0, 3.688, 21.24], [3.293, 2.357, 23.004], [0.942, 0.821, 22.773], [-1.416, 2.38, 23.229]]}}], "notes_on_the_results": {"notes": ["the search could add or remove atoms at the chemical potentials given, as if from a reservoir, and the interface energy includes what that gained; had the two crystals been their only source, with pure elements left over, the same cells would give 0.85 J/m², or less if those elements reacted in turn"]}, "run_times": ["structure search with the learned potential PET-MAD (74 atoms): 248 s on 16 vCPUs (Intel Xeon).", "r²SCAN relaxation in our DFT code (74 atoms): 101 s on 16 vCPUs (AMD EPYC).", "r²SCAN single point in our DFT code (74 atoms): 423 s on 16 vCPUs (Intel Xeon)."]}